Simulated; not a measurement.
{"formula": "CrP", "space_group": "P6_3/mmc", "property": "optical response and colour of a metal", "method": {"name": "r²SCAN", "program": "dft", "known_error": "In our tests on 21 metals, its reflectance near 633 nm missed the measured one by 4 percentage points in the median, but by 19 to 28 in copper, TiN and AuAl₂, and in an earlier test by 38 in VN."}, "notes": ["The spectrum is that of independent particles, without local fields or spin–orbit coupling. The free electrons' damping isn't calculated, but taken as 0.1 eV. The transitions between bands are smeared by 0.1 eV, and their lifetimes, which would smooth peaks and dips, are left out.", "A reflectance is a flat surface's at normal incidence, and the colour is that of its mirror reflection in daylight. They and ε are means over polarisations. The film is free-standing and has that mean ε, and the sunlight is AM1.5G. The sphere is far smaller than the wavelength, and a value for a range is a mean over photon energy. The dip is the lowest clear local minimum from 390 to 750 nm, and its place is only rough.", "These are the figures of the magnetic order that is given, and can change much with that order. The plasma energy and colour can be far off if the moments are false. Its magnetic order, with its orbitals, has less symmetry than the structure, and so adds to any difference between polarisations. Domains, or warmth, would average that part out.", "The lowest plasmon is taken as the first energy at which ε₁ rises through zero with an ε₂ under 2, or under 5 if that zero is sharp. The strongest peak of energy loss can lie far higher. Over 8 eV ε₁ often grazes zero, so the plasmon can be many eV wide, and another zero could have counted. Its energy hasn't been tested against measurement.", "The remaining notes are on the crystal's structure and ground state.", "r²SCAN puts the magnetic metals Cr, Fe and Co too low in energy beside many of their compounds, so one that has been made can seem unstable, most of all where that element is among its competing phases.", "A non-collinear magnetic order, of which none was calculated, may be lower.", "r²SCAN can give a metal moments that are too large, or that the real one lacks, and can choose the wrong order."], "caution": "The crystal's structure or ground state is in some doubt; see the notes after the results.", "structure": {"cell": {"a": 3.45, "c": 5.646}, "sites": [["Cr", "2a", 0, 0, 0], ["P", "2c", "1/3", "2/3", 0.25]], "relaxed_in": "r²SCAN", "starting_structure": "a guess, made by putting other elements into another crystal's structure, and relaxing or resizing it with learned potentials"}, "values": {"unscreened_plasma_energy_of_free_electrons_eV": 2.82, "polarisation_of_plasmon_and_onset": "along c", "lowest_plasmon_eV": 20.55, "interband_onset_eV": null, "reflectance_percent": {"450 nm": 39, "550 nm": 43, "633 nm": 43, "650 nm": 43}, "permittivity_at_633_nm": {"ε1": 7.4, "ε2": 14}, "dip_in_reflectance": {"wavelength_nm": 400, "reflectance_percent": 39}, "interband_ε2": {"0.5 eV": 24, "0.75 eV": 21, "1 eV": 22, "1.25 eV": 18, "1.5 eV": 15, "2 eV": 14, "3 eV": 11, "5 eV": 11}, "colour_CIELAB": {"L*": 71, "a*": -1, "b*": 3, "C*": 3}, "sunlight_absorbed_by_an_opaque_piece_percent": 54, "daylight_through_a_10_nm_film_percent": 32, "width_of_hyperbolic_range_eV": null, "absorption_of_a_small_sphere_in_water_um2_per_um3": {"400 to 700 nm": 12, "700 to 1350 nm": 5.9}, "mean_interband_ε2_from_800_to_2500_nm": 20}, "ground_state": {"method": "r²SCAN", "program": "dft", "energy_above_hull_meV_per_atom": 10, "magnetic_order": "antiferromagnetic"}, "notes_on_the_results": {"notes": ["The free electrons' plasma energy is 2.82 eV (2.2 across c and 3.7 along c). The plasmon is given for light polarised along c, where the crystal conducts best. That polarisation's ε₁ first rises through zero at 1.05 eV, but with an ε₂ of 22 that is too damped to count as a plasmon. The lowest zero that is sharp, or has little loss, is the plasmon at 20.55 eV.", "Up to 8 eV, the mean ε₂ of the transitions between bands has a local peak of 15 at 4.2 eV. For light polarised along c, the ε₂ of the transitions between bands is already over 1 at 0.3 eV, the lowest energy that is looked at, so no onset is given. A clear window, in which it stays under 1 just above the plasmon, is looked for only where the plasmon lies under 5 eV.", "At 633 nm, by axis, ε is 8.5 + 12i across c and 5.2 + 17i along c. Depending on the polarisation, the reflectance runs from 37 to 47%, a contrast of 10 points.", "The absorption of a small sphere of it in water has no strong, clear peak between 0.5 and 5 eV, but rises to 48 μm² per μm³ by 5 eV. The sphere's plasmon needs ε₁ near −3.5 and a small ε₂.", "From 0.36 eV to 1.04 eV, ε₁ is negative for one polarisation and positive for another, and that is the widest of several such stretches. But to count as hyperbolic it has to be larger in size than ε₂ in both, and no such range is 0.05 eV wide. Within that stretch it comes nearest at 0.52 eV, where ε is 13 + 20i across c and −39 + 47i along c.", "The order of its spins splits polarisations that the structure makes alike, so its contrast between polarisations and any hyperbolic range may owe something to that order, and aren't given as values.", "The remaining notes are on the crystal's structure and ground state.", "The crystal lies 10 meV per atom above another structure of this formula, one from the Materials Project in space group Pnma.", "In its magnetic order, a distortion strains the crystal by up to 2.8% and shifts atoms by up to 0.05 Å, which is averaged out in the structure that is given."]}, "run_times": {"this_property": ["r²SCAN single point with independent-particle optics (8 atoms, 720 k-points, 360-point k-mesh for the optics, 97 bands, k·p interpolation between the k-points, spin-polarised): 32 s on 16 vCPUs (Intel Xeon)."]}}